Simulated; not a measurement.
{"formula": "Ag2GeTeS2", "space_group": "Imm2", "property": "Raman spectrum", "method": {"name": "harmonic modes at Γ, from force constants by displacements in r²SCAN+rVV10, and Born charges and Raman tensors by perturbation theory in r²SCAN, with Placzek's formula for a powder's areas at 532 nm and 300 K, off resonance", "program": "The DFT code, with our own scripts for the modes, their symmetries and their areas", "known_error": "In our tests on 40 insulators, half of 110 measured Raman lines were met within 1.4%, and nine in ten within 7%."}, "notes": ["Strongest means of largest area. Widths aren't calculated, and a narrow line may stand taller.", "Wavevectors q are in the reciprocal axes of the conventional cell.", "The values leave out spin–orbit coupling.", "The remaining notes are on the crystal's structure and ground state.", "The ground state's two gaps alone don't show whether spin–orbit coupling has inverted the bands.", "r²SCAN+rVV10 puts Cu's and Ag's filled d levels too high, so such a compound's gap is typically 0.6 to 1.1 eV too narrow, and can close."], "caution": "Some of these results are doubtful; see the notes after them.", "values": {"lines_allowed_by_symmetry": 15, "strongest_line_cm-1": null, "strongest_line_percent_of_area": null, "strongest_line_efficiency_1e-9_per_cm_per_sr": null, "total_efficiency_1e-9_per_cm_per_sr": null, "lines": [{"frequency_cm-1": 25, "symmetry": "A2", "area_percent_of_strongest": null, "kinetic_energy_and_motion": "Ag 87%"}, {"frequency_cm-1": 98, "symmetry": "A1", "area_percent_of_strongest": null, "kinetic_energy_and_motion": "Ag 54%, Te 31%"}, {"frequency_cm-1": 102, "symmetry": "B2", "area_percent_of_strongest": null, "kinetic_energy_and_motion": "Ag 48%, Te 45%"}, {"frequency_cm-1": 179, "symmetry": "B1", "area_percent_of_strongest": null, "kinetic_energy_and_motion": "Ge 65%, Te 34%; stretches Ge–Te"}, {"frequency_cm-1": 204, "symmetry": "A1", "area_percent_of_strongest": null, "kinetic_energy_and_motion": "Ge 43%, Te 38%, S 18%; stretches Ge–Te"}, {"frequency_cm-1": 212, "symmetry": "B1", "area_percent_of_strongest": null, "kinetic_energy_and_motion": "S 84%; turns GeS₂ groups"}, {"frequency_cm-1": 219, "symmetry": "B2", "area_percent_of_strongest": null, "kinetic_energy_and_motion": "S 94%; turns GeS₂ groups"}, {"frequency_cm-1": 246, "symmetry": "A1", "area_percent_of_strongest": null, "kinetic_energy_and_motion": "S 82%; bends GeS₂ groups"}, {"frequency_cm-1": 376, "symmetry": "A1", "area_percent_of_strongest": null, "kinetic_energy_and_motion": "S 80%, Ge 20%; stretches Ge–S symmetrically"}, {"frequency_cm-1": 399, "symmetry": "B2", "area_percent_of_strongest": null, "kinetic_energy_and_motion": "S 66%, Ge 34%; stretches Ge–S antisymmetrically"}], "other_lines_cm-1": [45, 55, 59, 147, 230], "optical_modes_by_where_symmetry_allows_them": {"Raman": "2A2", "Raman and infrared": "5A1 + 3B1 + 5B2"}, "mean_electronic_permittivity": 9.27}, "structure": {"cell": {"a": 4.113, "b": 11.946, "c": 6.062}, "sites": [["Ag", "4d", 0, 0.3204, 0], ["Ge", "2a", 0, 0, 0.0779], ["Te", "2b", 0, 0.5, 0.3006], ["S", "4d", 0, 0.1576, 0.2643]], "relaxed_in": "r²SCAN+rVV10", "starting_structure": "a calculated one, made by putting other elements into a structure from the Materials Project or the Crystallography Open Database and relaxing it with the learned potential PET-OMat"}, "ground_state": {"method": "r²SCAN+rVV10", "program": "dft", "energy_above_hull_meV_per_atom": 37, "magnetic_order": "none"}, "notes_on_the_results": {"notes": ["Of the 15 lines, 10 are described in full.", "In r²SCAN+rVV10 the least direct gap is only 0.40 eV, which is too small for us to rely on a response of third order. So the lines' areas are unsettled, and nothing that rests on them counts as a value.", "Its lines under 50 cm⁻¹ aren't counted among the strongest, in the shares or in the efficiencies. They lie close to the laser's own line, and their areas go nearly as the inverse square of an unsure frequency. As calculated, and in percent of the strongest line above 50 cm⁻¹, those areas are 27 at 25 and 1 at 45 cm⁻¹.", "By the unsettled areas, the line of largest area above 50 cm⁻¹, at 376 cm⁻¹ and of symmetry A1, has an efficiency of 35050 × 10⁻⁹ per cm and steradian, and 51% of the area of all the transverse lines above 50 cm⁻¹. Together, they have 68109 in the same unit.", "The Raman tensors hadn't quite settled with the k-points and the real-space grids. The DFT code bounds their error by 22% of the largest entry, and a strength goes as their square.", "With a least direct gap of only 0.40 eV in r²SCAN+rVV10, the Raman strengths are rough, and in our test a gap of 1.2 eV gave ZnO the wrong strongest line. They grow fast as a gap narrows, so any error in the gap shows in them, and a laser of 2.33 eV that is near the real gap, or above it, gives other strengths, by resonance.", "Polar modes are given at their transverse frequencies, with only the Raman area that is scattered near those. Their longitudinal and oblique waves scatter at other frequencies, up to 419 cm⁻¹, and are left out of the lines, the total and the shares.", "Its harmonic spectrum, by frozen waves, has a mode of 8i cm⁻¹ at q = (1/2, 1/2, 0), so the crystal may distort at 0 K, and all of this is for the undistorted structure."]}, "run_times": {"this_property": ["r²SCAN+rVV10 finite-difference Γ-point phonons with their ground state (6 atoms, 240 k-points): 2.6 min on 16 vCPUs (AMD EPYC).", "r²SCAN DFPT permittivity and Born charges with their ground state (6 atoms, 240 k-points, 768-point k-mesh for the field's response in a reduced basis): 5.1 min on 16 vCPUs (AMD EPYC).", "r²SCAN DFPT Raman tensors and χ⁽²⁾ with their ground state (6 atoms, 72 k-points, 600-point k-mesh for the field's response in a reduced basis): 61 min on 16 vCPUs (AMD EPYC).", "r²SCAN DFPT Raman tensors and χ⁽²⁾ with their ground state, out of memory (6 atoms, 135 k-points, 5,760-point k-mesh for the field's response in a reduced basis): 21 min on 32 vCPUs (Intel Xeon).", "Together these used 30 vCPU-hours."]}}